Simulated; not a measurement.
{"formula": "LaZnInS3", "space_group": "Pnma", "property": "lattice thermal conductivity", "of": {"temperature_K": 300}, "method": {"name": "the phonons' Boltzmann equation with three-phonon, four-phonon and isotope scattering, and wave-like tunnelling between branches, on forces from r²SCAN", "program": "The DFT code, phono3py 4.13 and FourPhonon 1.3, with our own scripts for the force constants", "known_error": "In our test of r²SCAN near 300 K on 7 crystals with such strongly damped phonons, it was typically a factor of 1.4 from the measured value, and mostly too low."}, "notes": ["The crystal is taken as perfectly ordered, and any mixing of its elements on one kind of site, as in a solid solution, would usually lower the conductivity, and greatly if their masses differ widely.", "The conductivity is a mean over directions, for the perfect lattice as it is at 0 K, whether or not that survives to this temperature.", "The force constants were fitted to the forces in 58 randomly displaced supercells, with Born charges found by perturbation theory with r²SCAN.", "The strongest bonds set the cubic forces' share, which says little of a loosely held atom.", "The carriers' medians are weighted by the heat that each mode carries, and that of the free path needn't be the product of the other two. These medians follow whichever modes still carry the heat, so more scattering can raise them.", "Branches are counted from the lowest at each wavevector.", "The phonons' mesh has 275 wavevectors, and a listed mode's share of the heat is that of all its equivalent wavevectors together. The modes nearest Γ also stand for the longer waves that the mesh misses, so their shares, and those of the lowest frequencies, depend on the mesh. The four-phonon rates are sampled at random, so the lifetime and share of a mode that is scattered mostly that way can be far off.", "Tunnelling between branches is in the conductivity, and is left out of the shares of the heat and of the medians.", "Wavevectors q are in the reciprocal axes of the conventional cell.", "The remaining notes are on the crystal's structure and ground state.", "The gap in r²SCAN is typically 20 to 30% too narrow, by our tests."], "caution": "Some of these results are doubtful; see the notes after them.", "structure": {"cell": {"a": 11.442, "b": 4.228, "c": 12.042}, "sites": [["La", "4c", 0.0188, 0.25, 0.1733], ["Zn", "4c", 0.2494, 0.25, 0.805], ["In", "4c", 0.1583, 0.25, 0.5199], ["S", "4c", 0.1074, 0.25, 0.9407], ["S", "4c", 0.2815, 0.25, 0.2072], ["S", "4c", 0.4481, 0.25, 0.8387]], "relaxed_in": "r²SCAN", "starting_structure": "a calculated one from the Open Quantum Materials Database"}, "values": {"conductivity_W_per_m_K": 0.68, "conductivity_by_axis_W_per_m_K": null, "isotopically_pure_conductivity_W_per_m_K": 0.68, "conductivity_in_100_nm_grains_W_per_m_K": 0.59, "frequency_below_which_heat_is_carried_in_100_nm_grains_cm-1": {"50%": 42, "90%": 150}, "percent_of_heat_by_the_lowest_three_branches_in_100_nm_grains": 36, "lattice_thermal_diffusivity_mm2_per_s": 0.42, "isochoric_heat_capacity_MJ_per_m3_K": 1.61, "heat_carriers": {"median_free_path_nm": 6.1, "median_speed_km_per_s": 1.7, "median_lifetime_ps": 4.9, "percent_of_heat_capacity_that_carries_half_the_heat": 0.65}, "frequency_below_which_heat_is_carried_cm-1": {"50%": 30, "90%": 134}, "percent_of_heat_by_frequency_cm-1": {"0 to 25": 41, "25 to 50": 21, "50 to 75": 11, "75 to 100": 9, "100 to 125": 6, "125 to 150": 3, "150 to 175": 1, "175 to 200": 2, "200 to 225": 2, "over 225": 4}, "percent_of_heat_by_branch": {"1": 16, "2": 20, "3": 9, "4": 7, "5": 2, "6": 3, "7 to 72": 43}, "modes_that_carry_the_most_heat": [{"branch": 2, "at": "q = (0, 1/11, 0)", "equivalent_wavevectors": 2, "frequency_cm-1": 17, "speed_km_per_s": 2.2, "lifetime_ps": 40, "percent_of_heat": 4.6}, {"branch": 4, "at": "q = (1/5, 0, 0)", "equivalent_wavevectors": 2, "frequency_cm-1": 23, "speed_km_per_s": 3.5, "lifetime_ps": 18, "percent_of_heat": 4.2}, {"branch": 1, "at": "q = (1/5, 0, 0)", "equivalent_wavevectors": 2, "frequency_cm-1": 13, "speed_km_per_s": 2.2, "lifetime_ps": 46, "percent_of_heat": 3.9}, {"branch": 2, "at": "q = (1/5, 0, 1/5)", "equivalent_wavevectors": 4, "frequency_cm-1": 17, "speed_km_per_s": 2.0, "lifetime_ps": 29, "percent_of_heat": 3.6}, {"branch": 2, "at": "q = (0, 0, 1/5)", "equivalent_wavevectors": 2, "frequency_cm-1": 12, "speed_km_per_s": 2.2, "lifetime_ps": 40, "percent_of_heat": 3.2}, {"branch": 3, "at": "q = (0, 0, 1/5)", "equivalent_wavevectors": 2, "frequency_cm-1": 20, "speed_km_per_s": 3.5, "lifetime_ps": 15, "percent_of_heat": 3.2}, {"branch": 1, "at": "q = (0, 1/11, 1/5)", "equivalent_wavevectors": 4, "frequency_cm-1": 17, "speed_km_per_s": 1.8, "lifetime_ps": 24, "percent_of_heat": 2.8}, {"branch": 2, "at": "q = (1/5, 1/11, 1/5)", "equivalent_wavevectors": 8, "frequency_cm-1": 22, "speed_km_per_s": 1.8, "lifetime_ps": 12, "percent_of_heat": 2.2}], "heat_capacity_weighted_anharmonic_linewidth_percent_of_frequency": 5.8, "cubic_forces_at_classical_thermal_displacements_percent_of_harmonic": 22, "four_phonon_percent_of_heat_carrying_phonons_scattering": 22, "tunnelling_percent_of_conductivity": 28}, "ground_state": {"method": "r²SCAN", "program": "dft", "energy_above_hull_meV_per_atom": 100, "magnetic_order": "none"}, "notes_on_the_results": {"notes": ["The values by direction aren't settled, since the mesh of phonons is too coarse for them.", "The conductivity would be 28% higher without four-phonon scattering, and 1% lower in the relaxation-time approximation.", "Our own correction for the longest sound waves, which phono3py's mesh samples poorly, gives 11% of the conductivity.", "The grains' walls are taken to scatter every phonon. The conductivity in grains includes 0.19 W/(m K) of tunnelling, which was calculated again with the walls' scattering added to the modes' widths.", "Tunnelling isn't calculated again for the mean values without four-phonon scattering and with one isotope of each element, but is held at 0.19 W/(m K).", "By the fitted force constants, the lowest optical mode at Γ is 22 cm⁻¹, moving the atoms mostly along b, with 97% of its kinetic energy on In; and the lowest mode of the waves that double the cell, at q = (0, 0, 1/2), is 19 cm⁻¹, moving the atoms mostly along b, with 88% of its kinetic energy on In. Under 40 cm⁻¹ the fit can be off by tens of cm⁻¹, and can hide a weak instability. A mode can be low because its atoms are heavy, so these shares needn't show which atom is held most loosely.", "At 300 K its phonons are strongly damped. Heat then also shifts their frequencies, which is left out, and can change the value by a third or more.", "A separate calculation of its harmonic spectrum, by frozen waves, found no imaginary mode at its own wavevectors."]}, "run_times": {"this_property": ["Drawing of randomly displaced supercells: 1 s on 4 vCPUs (Intel Xeon).", "r²SCAN single point, 62 runs: from 12 s (72 atoms, 4 k-points) to 2.0 min (120 atoms, 2×2×2 k-mesh) on 16 vCPUs (Intel Xeon), summing to 46 min.", "r²SCAN DFPT permittivity and Born charges with their ground state (24 atoms, 40 k-points, further k-points of its own for the field's response): 2.3 min on 16 vCPUs (Intel Xeon).", "phono3py and FourPhonon, phonon Boltzmann transport with three-phonon scattering and randomly sampled four-phonon processes, after a fit of force constants to given forces (24 atoms, 275 three-phonon q-points): 4.2 min on 16 vCPUs (AMD EPYC).", "Together these used 14 vCPU-hours."]}}